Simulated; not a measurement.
{"series": "Binding of L, with a charge of −1, to give Cr(III) with 3 × L, at a net charge of 0", "what_changes": "the ligand L", "about": "These values are gathered from the members' own records, and the series may have further members that aren't given here. A pair of members is compared in the methods that have both. The methods disagree on it if two put it in opposite orders, each by more than any stated margin, and it's otherwise too close to tell if one is within that margin. Signs are counted likewise. A percentage is null where the mean size is within the margin. Agreement between methods doesn't show that they're right.", "quantities": [{"quantity": "log₁₀ K of binding, with 12 outer waters", "methods_and_checks": ["Single points in def2-TZVPD and SMD water, with any CCSD(T) in a local approximation (DLPNO) and near its basis limit, on B3LYP-D4's structures and vibrations of the lowest forms that a learned potential proposed, at 25 °C. Any CCSD(T) has ωB97M-V's outer waters. All methods share their arrangements, which scatter by about 6 kJ/mol a solute, so small differences between members may be chance. Against 553 binding constants that were measured, or follow from measured constants, ωB97M-V's values with 12 outer waters were 2.5 powers of ten off on average (50% of their mean size), with a mean error of +1.8. The other methods' average misses were: PBE0-D3(BJ) 3.3, r²SCAN-D4 2.9, CCSD(T) 2.5 (on 131). Between like-charged cases that differ only in the ion or the ligand, the 2741 changes were off by 67% of their measured mean size, and 92% of the 1754 of a power of ten or more had the right sign. Within one oxidation state, the 2708 changes were off by 67% of their measured mean size, and 92% of the 1736 of a power of ten or more had the right sign. The check of ωB97M-V, whose marks were 2 powers of ten, 50% and 85%, was missed."], "members": [{"member": "chloride, as Cl⁻", "note": "[CrCl₂(H₂O)₄]⁺ + Cl⁻ ⇌ [CrCl₃(H₂O)₃] + H₂O.", "ωB97M-V": -4.0, "PBE0-D3(BJ)": -3.0, "r²SCAN-D4": -3.3}, {"member": "fluoride, as F⁻", "note": "[CrF₂(H₂O)₄]⁺ + F⁻ ⇌ [CrF₃(H₂O)₃] + H₂O. Its record lists a doubt.", "ωB97M-V": 3.6, "PBE0-D3(BJ)": 2.4, "r²SCAN-D4": 2.9}, {"member": "peroxide, as HO₂⁻", "note": "[Cr(HO₂)₂(H₂O)₄]⁺ + HO₂⁻ ⇌ [Cr(HO₂)₃(H₂O)₃] + H₂O.", "ωB97M-V": 3.9, "PBE0-D3(BJ)": 3.8, "r²SCAN-D4": 3.9}], "agreement": {"margin": 0.5, "all methods": {"on_each_member's_sign": {"agree": 3, "disagree": 0}, "on_each_pair's_order": {"agree": 2, "disagree": 0, "too_close_to_tell": 1}}, "PBE0-D3(BJ) against ωB97M-V": {"on_each_member's_sign": {"agree": 3, "disagree": 0}, "on_each_pair's_order": {"agree": 2, "disagree": 0, "too_close_to_tell": 1}, "mean_difference": -0.1, "mean_absolute_difference_as_percent_of_the_mean_size": 20.0, "mean_absolute_difference_in_changes_between_members_as_percent_of_their_mean_size": 27.8}, "r²SCAN-D4 against ωB97M-V": {"on_each_member's_sign": {"agree": 3, "disagree": 0}, "on_each_pair's_order": {"agree": 2, "disagree": 0, "too_close_to_tell": 1}, "mean_difference": 0.0, "mean_absolute_difference_as_percent_of_the_mean_size": 12.2, "mean_absolute_difference_in_changes_between_members_as_percent_of_their_mean_size": 17.7}}}, {"quantity": "log₁₀ K of binding, with no outer waters", "methods_and_checks": ["Single points in def2-TZVPD and SMD water, with any CCSD(T) in a local approximation (DLPNO) and near its basis limit, on B3LYP-D4's structures and vibrations of the lowest forms that a learned potential proposed, at 25 °C. Each species' form was chosen by ωB97M-V, allowing for outer waters, and so needn't be its lowest without them, or in another method. Against 553 binding constants that were measured, or follow from measured constants, ωB97M-V's values with no outer waters were 9.3 powers of ten off on average (185% of their mean size), with a mean error of +9.3. The other methods' average misses were: PBE0-D3(BJ) 10.0, r²SCAN-D4 10.1, LC-ωPBE-D3(BJ) 10.4, CCSD(T) 9.1 (on 188). Between like-charged cases that differ only in the ion or the ligand, the 2741 changes were off by 121% of their measured mean size, and 93% of the 1754 of a power of ten or more had the right sign. Within one oxidation state, the 2708 changes were off by 120% of their measured mean size, and 93% of the 1736 of a power of ten or more had the right sign. The check of ωB97M-V, whose marks were 2 powers of ten, 50% and 85%, was missed."], "members": [{"member": "chloride, as Cl⁻", "note": "[CrCl₂(H₂O)₄]⁺ + Cl⁻ ⇌ [CrCl₃(H₂O)₃] + H₂O.", "ωB97M-V": 8.1, "PBE0-D3(BJ)": 8.8, "r²SCAN-D4": 8.8, "LC-ωPBE-D3(BJ)": 8.6}, {"member": "fluoride, as F⁻", "note": "[CrF₂(H₂O)₄]⁺ + F⁻ ⇌ [CrF₃(H₂O)₃] + H₂O. Its record lists a doubt.", "ωB97M-V": 17.2, "PBE0-D3(BJ)": 17.1, "r²SCAN-D4": 18.4, "LC-ωPBE-D3(BJ)": 16.4}, {"member": "peroxide, as HO₂⁻", "note": "[Cr(HO₂)₂(H₂O)₄]⁺ + HO₂⁻ ⇌ [Cr(HO₂)₃(H₂O)₃] + H₂O.", "ωB97M-V": 14.5, "PBE0-D3(BJ)": 15.1, "r²SCAN-D4": 16.7, "LC-ωPBE-D3(BJ)": 14.2}], "agreement": {"margin": 0.5, "all methods": {"on_each_member's_sign": {"agree": 3, "disagree": 0}, "on_each_pair's_order": {"agree": 3, "disagree": 0}}, "PBE0-D3(BJ) against ωB97M-V": {"on_each_member's_sign": {"agree": 3, "disagree": 0}, "on_each_pair's_order": {"agree": 3, "disagree": 0}, "mean_difference": 0.4, "mean_absolute_difference_as_percent_of_the_mean_size": 3.5, "mean_absolute_difference_in_changes_between_members_as_percent_of_their_mean_size": 8.8}, "r²SCAN-D4 against ωB97M-V": {"on_each_member's_sign": {"agree": 3, "disagree": 0}, "on_each_pair's_order": {"agree": 3, "disagree": 0}, "mean_difference": 1.37, "mean_absolute_difference_as_percent_of_the_mean_size": 10.3, "mean_absolute_difference_in_changes_between_members_as_percent_of_their_mean_size": 16.5}, "LC-ωPBE-D3(BJ) against ωB97M-V": {"on_each_member's_sign": {"agree": 3, "disagree": 0}, "on_each_pair's_order": {"agree": 3, "disagree": 0}, "mean_difference": -0.2, "mean_absolute_difference_as_percent_of_the_mean_size": 4.0, "mean_absolute_difference_in_changes_between_members_as_percent_of_their_mean_size": 14.3}}}, {"quantity": "the product's shortest bond from the centre to that ligand, in Å", "methods_and_checks": ["B3LYP-D4 in C-PCM water, with no outer waters. Each species' form was chosen by ωB97M-V, allowing for outer waters, and so needn't be its lowest without them, or in another method."], "members": [{"member": "chloride, as Cl⁻", "note": "In [CrCl₃(H₂O)₃].", "B3LYP-D4": 2.308}, {"member": "fluoride, as F⁻", "note": "In [CrF₃(H₂O)₃].", "B3LYP-D4": 1.861}, {"member": "peroxide, as HO₂⁻", "note": "In [Cr(HO₂)₃(H₂O)₃].", "B3LYP-D4": 1.927}]}]}